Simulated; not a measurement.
{"formula": "MgTiRuRh", "space_group": "F-43m", "property": "plasma frequency and Fermi velocity", "method": {"name": "r²SCAN", "program": "The DFT code and BoltzTraP2 26.3.1", "known_error": "In our tests on 28 metals, its plasma frequencies missed the measured ones by 13% in the median and were mostly too high, most of all in the magnets Fe and FeSn, at 1.7 and 2.6 times the measured."}, "notes": ["BoltzTraP2 interpolated the bands from 120 irreducible k-points. The sums over the Fermi surface are at 300 K, without spin–orbit coupling. The plasma frequency is Drude's, unscreened. All electrons are taken to have one mean free path λ, which isn't calculated. Correlations that make electrons heavier are left out."], "values": {"plasma_frequency_eV": 5.64, "rms_fermi_velocity_1e5_m_per_s": 5.32, "resistivity_times_mean_free_path_1e-16_ohm_m2": 8.83}, "structure": {"cell": {"a": 6.141}, "sites": [["Mg", "4a", 0, 0, 0], ["Ti", "4b", 0.5, 0.5, 0.5], ["Ru", "4c", 0.25, 0.25, 0.25], ["Rh", "4d", 0.75, 0.75, 0.75]], "relaxed_in": "r²SCAN", "starting_structure": "a calculated one from the Alexandria database"}, "ground_state": {"method": "r²SCAN", "program": "dft", "energy_above_hull_meV_per_atom": 85, "magnetic_order": "none"}, "notes_on_the_results": {"notes": ["On their own k-mesh, these sums have 0.62 states per eV and atom at the Fermi level."]}, "run_times": {"this_property": ["r²SCAN single point with band energies, 3 runs (4 atoms, 9×9×9 k-mesh): from 5 s (bands at 120 k-points) to 15 s (bands at 320 k-points) on 4 vCPUs (AMD EPYC), summing to 28 s.", "BoltzTraP2, band interpolation and Boltzmann transport, 2 runs (4 atoms, 3 bands): 5 s (120 irreducible k-points) and 8 s (56 irreducible k-points) on 4 vCPUs (AMD EPYC).", "Together these used 2.7 vCPU-minutes."]}}